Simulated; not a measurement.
{"formula": "BaGa2As2", "space_group": "P2_1/c", "property": "doping limits", "method": {"name": "r²SCAN+rVV10 supercells of the charged native defects, at one k-point, corrected for their size, and set against HSE06's band edges", "program": "VASP 6.6.1, with our DFT code for the band edges and the permittivity, and pydefect 0.10.1 for the correction", "known_error": "Where two crystals' limits differed by 0.75 eV or more, the one with the lower value had reached the higher measured carrier density in 26 of 26 p-type pairs, mostly against three oxides, and 36 of 47 n-type ones, and in wide gaps the limits can be too hopeful by 0.7 eV or more."}, "notes": ["The limits are from vacancies of Ba, Ga and As; the vacancy of a whole Ga₂ group; interstitial Ba, Ga and As; the antisites Ba on Ga, Ba on As, Ga on Ba, Ga on As, As on Ba and As on Ga. Net charges are in brackets, with any spin. The elements' usual charges are no guide here, so each is taken with its electrons paired at growing charges of both signs, up to one that is too great for it, and beyond 4 only as far as its ions' full charges lead. One that involves only Ba keeps its usual charge, though. Unpaired electrons are tried where one of those states has a level for them. A listed state needn't be the defect's stable one anywhere in the gap, and at a high charge may include carriers that the host traps beside it. A defect that rebuilds its bonds in a way that wasn't calculated may cost less, which would make a limit too hopeful. No group was calculated as an interstitial. The supercell has 60 atoms, and its images lie 9.9 Å apart. There, at one mean-value k-point, away from Γ, VASP relaxed 185 defect structures with PBEsol, and then, with r²SCAN+rVV10, each defect's best at each charge that it held. A relaxation stops, often at its first step in the second functional, once it is predicted to gain under 4 meV more in the first or 8 meV in the second, and that gain is counted. One that runs out of steps may have up to 50 meV left. The size correction (after Kumagai and Oba) uses a static permittivity of 18 to 21 by axis.", "A limit is the Fermi level at which the first of these native defects costs nothing, and says nothing of whether a dopant dissolves or is shallow.", "The remaining notes are on the crystal's structure and ground state.", "The gap in r²SCAN+rVV10 is typically 20 to 30% too narrow, by our tests."], "caution": "The crystal's structure or ground state is in some doubt; see the notes after the results.", "values": {"host_band_gap_eV": 1.73, "p_type_limit_above_valence_band_eV": -0.47, "n_type_limit_below_conduction_band_eV": 0.2, "growth_for_these_limits": "the best for each doping"}, "structure": {"cell": {"a": 7.475, "b": 9.888, "c": 7.627, "beta": 115.39}, "sites": [["Ba", "4e", 0.0867, 0.1009, 0.2808], ["Ga", "4e", 0.4378, 0.0137, 0.7593], ["Ga", "4e", 0.4446, 0.7101, 0.8691], ["As", "4e", 0.2351, 0.6805, 0.0488], ["As", "4e", 0.2881, 0.1106, 0.9695]], "relaxed_in": "r²SCAN+rVV10", "starting_structure": "a measured one from the Crystallography Open Database"}, "ground_state": {"method": "r²SCAN+rVV10", "program": "our DFT code", "energy_above_hull_meV_per_atom": 0, "magnetic_order": "none"}, "notes_on_the_results": {"notes": ["Aligned by the mean electrostatic potential, HSE06's valence-band top lies 0.13 eV below r²SCAN+rVV10's, and its conduction-band bottom 0.15 eV above r²SCAN+rVV10's, whose gap is 1.45 eV with the supercell's settings. The chemical potentials are bounded by the crystal's competing phases, calculated in our DFT code with r²SCAN+rVV10 at 0 K. Any lower form of its own formula is ignored.", "p-type limit: −0.47 eV, counted from the valence-band top into the gap, and so inside the band. Only with the Fermi level there would interstitial Ga (3+) and As on Ga (2+) cost nothing. This is in the growth that favours p-type doping most, with chemical potentials, counted from the elements at 0 K, of −2.22 eV for Ba, −0.29 eV for Ga and −0.63 eV for As, in equilibrium with solid Ba₇Ga₄As₉ from the Materials Project.", "In that growth, with the Fermi level at the valence-band top, the formation energies, in the order in which the donors would pin it, are 1.41 eV for interstitial Ga (3+), 0.94 eV for As on Ga (2+), 2.01 eV for interstitial As (3+), 3.94 eV for Ba on As (5+), 1.68 eV for Ga on As (2+), 1.68 eV for interstitial Ga (2+, spin 1/2), 3.55 eV for Ba on As (4+, spin 1/2), 2.82 eV for Ba on As (3+), 2.01 eV for interstitial As (2+, spin 1/2), 1.21 eV for the As vacancy (+), 1.37 eV for As on Ga (+, spin 1/2), 1.50 eV for the Ga vacancy (+), 1.54 eV for Ba on Ga (+), 1.73 eV for interstitial Ga (+), 3.47 eV for Ba on As (2+, spin 1/2), 1.75 eV for Ga on As (+, spin 1/2), 3.56 eV for interstitial Ba (2+), 2.12 eV for interstitial As (+), 2.24 eV for Ga on Ba (+), 4.04 eV for Ba on As (+) and 4.71 eV for interstitial Ba (+, spin 1/2). Where a defect costs more at a greater charge, by these energies it never takes that charge with the Fermi level in the gap. Interstitial Ga (3+) has 4 As at 2.46 to 2.75 Å and 1 Ga at 2.79 Å.", "n-type limit: 0.20 eV, counted from the conduction-band bottom into the gap. With the Fermi level there, the Ba vacancy (2−) and the Ga vacancy (3−) cost nothing. By HSE06's edges that is too near the edge to tell whether n-type doping is hindered. This is in the growth that favours n-type doping most, with chemical potentials, counted from the elements at 0 K, of −2.13 eV for Ba, −0.13 eV for Ga and −0.84 eV for As, in equilibrium with solid BaGa₄ from the Materials Project.", "In that growth, with the Fermi level at the conduction-band bottom, the formation energies, in the order in which the acceptors would pin it, are −0.41 eV for the Ba vacancy (2−), −0.61 eV for the Ga vacancy (3−), −0.36 eV for Ga on As (2−), −0.53 eV for the Ga₂ vacancy (4−), 0.07 eV for the Ga vacancy (2−, spin 1/2), 0.26 eV for the As vacancy (3−), 0.49 eV for the Ga₂ vacancy (3−, spin 1/2), 0.63 eV for the As vacancy (2−, spin 1/2), 1.09 eV for As on Ba (3−), 1.62 eV for As on Ga (4−), 0.42 eV for Ga on As (−, spin 1/2), 1.77 eV for As on Ba (4−, spin 1/2), 2.30 eV for As on Ba (5−), 1.72 eV for As on Ga (3−, spin 1/2), 1.15 eV for As on Ga (2−), 2.16 eV for Ba on Ga (3−), 0.73 eV for Ga on Ba (−), 2.43 eV for interstitial As (3−), 2.43 eV for interstitial Ga (3−), 1.69 eV for the Ga₂ vacancy (2−), 1.71 eV for As on Ba (2−, spin 1/2), 0.86 eV for the As vacancy (−), 0.91 eV for the Ga vacancy (−), 2.25 eV for interstitial Ga (2−, spin 1/2), 2.48 eV for Ba on Ga (2−, spin 1/2), 2.58 eV for interstitial As (2−, spin 1/2), 4.47 eV for Ba on As (3−), 1.70 eV for As on Ga (−, spin 1/2), 2.09 eV for interstitial As (−), 2.12 eV for interstitial Ga (−), 2.31 eV for the Ga₂ vacancy (−, spin 1/2), 4.74 eV for Ba on As (2−, spin 1/2), 2.39 eV for As on Ba (−), 2.54 eV for Ba on Ga (−) and 3.99 eV for Ba on As (−). Where a defect costs more at a greater charge, by these energies it never takes that charge with the Fermi level in the gap. Around the Ba vacancy (2−), its 6 nearest As (at first 3.26 to 3.40 Å away) move by under 0.05 Å on average, and its 5 nearest Ga (at first 3.54 to 3.97 Å away) move by under 0.05 Å on average.", "The Ga vacancy (3+), the Ga vacancy (2+), the As vacancy (3+), the As vacancy (2+), the Ga₂ vacancy (2+), the Ga₂ vacancy (+), Ba on Ga (3+), Ba on Ga (2+), Ga on Ba (3+), Ga on Ba (2+), Ga on As (4+), Ga on As (3+), As on Ba (+), As on Ga (4+) and As on Ga (3+) are left out, since each doesn't hold that charge here, and takes electrons from the valence band or from distant atoms. The Ga₂ vacancy (6−), the Ga₂ vacancy (5−), Ga on Ba (3−), Ga on Ba (2−), Ga on As (4−), Ga on As (3−), As on Ga (6−) and As on Ga (5−) are left out, since each doesn't hold that charge here, and gives electrons to the conduction band or to distant atoms. Whether a defect holds a charge was tested only in PBEsol or r²SCAN, so a state that is left out might be held with the Fermi level between r²SCAN's band edge and HSE06's. The p-type limit lies beyond r²SCAN's own band edge, so such a state could pin the Fermi level sooner. A hole or an electron in a wide orbital that is made of a band's own states is taken to move with that band's edge from r²SCAN to HSE06. The formation energies above include that change, which is 0.13 eV for interstitial Ga (2+, spin 1/2), 0.26 eV for Ba on As (5+), 0.26 eV for Ga on Ba (+), 0.26 eV for Ga on As (2+), 0.26 eV for Ga on As (+, spin 1/2), 0.26 eV for the Ga₂ vacancy (2−), 0.13 eV for the Ga₂ vacancy (−, spin 1/2), 0.13 eV for the Ga₂ vacancy (3−, spin 1/2), 0.30 eV for interstitial Ga (3−), 0.15 eV for interstitial Ga (2−, spin 1/2), 0.30 eV for As on Ba (5−), 0.15 eV for As on Ba (4−, spin 1/2) and 0.15 eV for As on Ga (3−, spin 1/2).", "The remaining notes are on the crystal's structure and ground state.", "Learned potentials relaxed some other structures of this formula and put them higher, and DFT didn't calculate them, so one may still be lower."]}, "run_times": {"this_property": ["Our DFT code, r²SCAN single point, 2 runs (20 atoms): 14 s (3×3×3 k-mesh) and 37 s (90 k-points) on 4 vCPUs.", "Our DFT code, r²SCAN single point with band energies, 4 runs (20 atoms): from 20 s (3×3×3 k-mesh, bands at 26 k-points) to 63 s (3×3×3 k-mesh, bands at 44 k-points) on 4 vCPUs, summing to 2.4 min.", "Our DFT code, r²SCAN single point with band energies, 2 runs (20 atoms, 3×3×3 k-mesh): 9 s (bands at 17 k-points) and 13 s (bands at 44 k-points) on 16 vCPUs (AMD EPYC).", "Our DFT code, HSE06 single point with band energies (20 atoms, 3×3×3 k-mesh, bands at 4 k-points): 3.0 min on 32 vCPUs (AMD EPYC).", "Our DFT code, r²SCAN DFPT Γ-point phonons, permittivity and Born charges with their ground state (20 atoms, 45 k-points, 144-point k-mesh for the density and further k-points of its own for the field's response): 14 s on one H100 GPU.", "pydefect, finite-size charge corrections, 243 runs: 2 to 3 s each on 4 vCPUs (AMD EPYC), summing to 8.6 min.", "Its runs, timed or not, include those on the perfect crystal, and any on an element, but not those behind its hull of competing phases."]}}